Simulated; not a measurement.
{"formula": "MnPdAuZn", "space_group": "I-4m2", "property": "plasma frequency and Fermi velocity", "method": {"name": "r²SCAN", "program": "The DFT code and BoltzTraP2 26.3.1", "known_error": "In our tests on 28 metals, its plasma frequencies missed the measured ones by 13% in the median and were mostly too high, most of all in the magnets Fe and FeSn, at 1.7 and 2.6 times the measured."}, "notes": ["BoltzTraP2 interpolated the bands from 301 irreducible k-points. The sums over the Fermi surface are at 300 K, without spin–orbit coupling. The plasma frequency is Drude's, unscreened. All electrons are taken to have one mean free path λ, which isn't calculated. Correlations that make electrons heavier are left out.", "These are the figures of the magnetic order that is given, and can change much with that order.", "The remaining notes are on the crystal's structure and ground state.", "A non-collinear magnetic order, of which none was calculated, may be lower.", "r²SCAN can give a metal moments that are too large, or that the real one lacks, and can choose the wrong order."], "caution": "The crystal's structure or ground state is in some doubt; see the notes after the results.", "values": {"plasma_frequency_eV": 6.13, "rms_fermi_velocity_1e5_m_per_s": 7.1, "resistivity_times_mean_free_path_1e-16_ohm_m2": 11.7, "lowest_plasma_frequency_eV": 5.61, "highest_plasma_frequency_eV": 7.04, "resistivity_times_mean_free_path_along_best_axis_1e-16_ohm_m2": 8.69, "resistivity_times_mean_free_path_along_worst_axis_1e-16_ohm_m2": 14.1, "spin_polarisation_of_current_percent": 63}, "structure": {"cell": {"a": 4.005, "c": 7.527}, "sites": [["Mn", "2a", 0, 0, 0], ["Pd", "2c", 0, 0.5, 0.25], ["Au", "2d", 0, 0.5, 0.75], ["Zn", "2b", 0, 0, 0.5]], "relaxed_in": "r²SCAN", "starting_structure": "a calculated one from the Alexandria database"}, "ground_state": {"method": "r²SCAN", "program": "dft", "energy_above_hull_meV_per_atom": 64, "magnetic_order": "ferromagnetic", "kind_of_order_is_decided_in_this_method": false}, "notes_on_the_results": {"notes": ["The plasma frequency is 5.61 eV in the ab plane and 7.04 along c, with a root mean square of 6.13.", "The resistivity times λ is 14.1 × 10⁻¹⁶ Ω m² in the ab plane and 8.69 along c, with a harmonic mean of 11.7.", "The mean plasma frequency is 5.52 eV for the majority spin and 2.65 eV for the minority spin, which add in squares. In these sums the two spins have 0.16 and 0.27 states per eV and atom, with root-mean-square velocities of 10.6 and 3.85 × 10⁵ m/s. With one relaxation time, the current's spin polarisation is 63%, in favour of the majority spin.", "The remaining notes are on the crystal's structure and ground state.", "The magnetic order is undecided, since the lowest states are too close to rank with confidence."]}, "run_times": {"this_property": ["r²SCAN single point with band energies, 3 runs (4 atoms, 4,800 k-points, spin-polarised): from 23 s (bands at 114 k-points) to 27 s (bands at 320 k-points) on 16 vCPUs (AMD EPYC), summing to 74 s.", "BoltzTraP2, band interpolation and Boltzmann transport, 2 runs (4 atoms, 6 bands): 18 s (301 irreducible k-points) and 22 s (114 irreducible k-points) on 4 vCPUs (AMD EPYC).", "Together these used 22 vCPU-minutes."]}}